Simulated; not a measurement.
{"formula": "Ca3Ti2O7", "space_group": "Cmc2_1", "property": "surface energy and band edges", "of": {"face": "(0 0 1)", "terminations": ["2 O, with Ca at 0.96 Å beneath it as cut", "2 O, with 2 Ca at 0.92 Å beneath it as cut"]}, "method": {"name": "r²SCAN on a slab", "program": "dft"}, "notes": ["The slab's two sides differ, so its energy and stress are their means, and any pair of numbers is in the order of the terminations.", "The slab is bare and stoichiometric. A learned potential (PET-OMat) chose its cut.", "The remaining notes are on the crystal's structure and ground state.", "The gap in r²SCAN is typically 20 to 30% too narrow, by our tests."], "caution": "Some of these results are doubtful; see the notes after them.", "values": {"mean_surface_energy_J_per_m2": null, "ionisation_energy_eV": null, "electron_affinity_eV": null}, "structure": {"cell": {"a": 19.387, "b": 5.406, "c": 5.451}, "sites": [["Ca", "4a", 0, 0.2463, 0], ["Ca", "8b", 0.1876, 0.2415, 0.076], ["Ti", "8b", 0.0996, 0.2499, 0.5438], ["O", "4a", 0, 0.3214, 0.5517], ["O", "8b", 0.0843, 0.0388, 0.2446], ["O", "8b", 0.1121, 0.4601, 0.8241], ["O", "8b", 0.1976, 0.1862, 0.5164]], "relaxed_in": "r²SCAN", "starting_structure": "a calculated one from the Materials Project", "slab": {"atoms": 72, "thickness_A": 16.4, "surface_cell": {"a": 5.41, "b": 10.06, "gamma": 105.6}}}, "ground_state": {"method": "r²SCAN", "program": "dft", "energy_above_hull_meV_per_atom": 11, "magnetic_order": "none"}, "notes_on_the_results": {"notes": ["As cut, the slab has an electric field inside, from a polar cut or from charge that passes between its sides, and it wasn't relaxed. Another termination of this face needn't have one. Such a field tilts a slab's levels, and makes its energy depend on its thickness. So its figures are unreliable, and none is given as a value.", "The cut breaks 13.4 Ca–O (2.43 to 2.64 Å) and 7.6 Ti–O (1.92 to 2.01 Å) bonds per nm², besides 9.5 Ca–O (3.03 to 3.09 Å) contacts, for the two new faces together."], "on_the_method": {"known_error": "None applies, since it gives no value."}}, "run_times": {"this_property": ["The learned potential PET-OMat, first guess at the structure, which DFT may not use (24 atoms): 7 s on 4 vCPUs (AMD EPYC).", "The learned potential PET-OMat, screening and relaxations of candidate slabs, 5 runs: from 78 s (at most 128 atoms, 1 face) to 7.8 min (at most 128 atoms, 12 faces) on 16 vCPUs, summing to 18 min.", "r²SCAN relaxation in a fixed cell, 5 runs (cell with vacuum): from 40 s (48 atoms, 9 k-points, 4 steps) to 8.4 min (96 atoms, 3 k-points, 15 steps) on 16 vCPUs, summing to 18 min.", "r²SCAN single point, 9 runs: from 17 s (24 atoms, 72 k-points) to 17 min (72 atoms, 60 k-points, cell with vacuum) on 16 vCPUs, summing to 29 min.", "r²SCAN single point, 5 runs: from 18 s (24 atoms, 40 k-points) to 59 s (48 atoms, 6 k-points, cell with vacuum) on 4 vCPUs (AMD EPYC), summing to 2.5 min.", "r²SCAN single point with band energies, 2 runs (72 atoms, cell with vacuum): 3.0 min (8 k-points, bands at 18 k-points) and 7.3 min (16 k-points, bands at 28 k-points) on 16 vCPUs.", "r²SCAN single point with band energies (24 atoms, 36 k-points, bands at 1 k-point): 16 s on 4 vCPUs (AMD EPYC).", "HSE06 single point with band energies (24 atoms, 36 k-points, bands at 3 k-points): 2.0 min on 16 vCPUs (Intel Xeon).", "HSE06 single point, 2 runs (48 atoms, cell with vacuum): 4.3 min (9 k-points) and 22 min (6 k-points) on 16 vCPUs.", "Together these used 28 vCPU-hours.", "These runs were for 4 cuts of its faces together."]}}